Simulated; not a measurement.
{"formula": "SrBi4S7", "space_group": "Cm", "property": "quasiparticle band gap", "method": {"name": "G₀W₀ from r²SCAN, without phonons or spin–orbit coupling, but for the values that name the coupling", "program": "dft", "known_error": "In our tests on nine simple compounds of Tl, Pb or Bi, G₀W₀ from r²SCAN was 0.3 eV too wide on average with spin–orbit coupling."}, "notes": ["For the gap with spin–orbit coupling, each band edge is moved as the coupling moves it in r²SCAN.", "The DFT code gives the quasiparticle levels, and our own scripts extrapolate them in plane waves and k-points and interpolate them onto a denser mesh of k-points.", "Coordinates of k are in the reciprocal axes of the conventional cell."], "values": {"band_gap_eV": 1.71, "gap_type": "indirect", "valence_top_at": "near k = (1, 0.25, 0)", "conduction_bottom_at": "zone-boundary point k = (1, 0, 0)", "least_direct_gap_eV": 1.83, "least_direct_gap_at": "zone-boundary point k = (1, 0, −0.5)", "numerical_error_eV": 0.06, "quasiparticle_weight_at_valence_top": 0.76, "quasiparticle_weight_at_conduction_bottom": 0.79, "gap_between_the_same_states_in_r²SCAN_eV": 1.32, "gap_between_the_same_states_with_bare_exchange_eV": 6.2, "band_gap_with_spin_orbit_eV": 1.15, "conduction_bottom_with_spin_orbit_at": "near k = (0.92, 0, −0.21)", "least_direct_gap_with_spin_orbit_eV": 1.31}, "structure": {"cell": {"a": 13.95, "b": 4.025, "c": 11.572, "beta": 102.98}, "sites": [["Sr", "2a", 0, 0, 0], ["Bi", "2a", 0.1485, 0, 0.4674], ["Bi", "2a", 0.2497, 0, 0.8687], ["Bi", "2a", 0.4378, 0, 0.5933], ["Bi", "2a", 0.7695, 0, 0.198], ["S", "2a", 0.0708, 0, 0.6774], ["S", "2a", 0.1468, 0, 0.2313], ["S", "2a", 0.3769, 0, 0.0832], ["S", "2a", 0.5137, 0, 0.4023], ["S", "2a", 0.6483, 0, 0.9776], ["S", "2a", 0.808, 0, 0.4601], ["S", "2a", 0.8453, 0, 0.7809]], "relaxed_in": "r²SCAN+rVV10", "starting_structure": "a calculated one from the Alexandria database"}, "ground_state": {"method": "r²SCAN+rVV10", "program": "dft", "energy_above_hull_meV_per_atom": 36, "band_gap_eV": 1.29, "band_gap_with_spin_orbit_eV": 0.74, "magnetic_order": "none"}, "notes_on_the_results": {"notes": ["G₀W₀ starts from r²SCAN without rVV10, whose gap on this structure is 1.32 eV.", "On 36 k-points, with the screening and the empty bands cut off at 100 eV, G₀W₀'s gap is an unconverged 1.58 eV. Extrapolating the mesh, from 24 and 36 points, changes that by −0.01 eV. Extrapolating the basis, by runs with harder PAW files and cutoffs of up to 260 eV on a coarser mesh, and by a remainder that is fitted to higher cutoffs in small cells, changes it by +0.15 eV. An edge lies between the mesh's points, where the correction is interpolated. The numerical error is about ±0.06 eV, mostly from the basis."]}, "run_times": {"this_property": ["G₀W₀@r²SCAN quasiparticle energies with their ground state, 3 runs (12 atoms): from 25 s (4 k-points, 1,596 bands, 165 eV screening cutoff) to 88 s (36 k-points, 775 bands, 100 eV screening cutoff) on 16 vCPUs (Intel Xeon), summing to 2.6 min.", "G₀W₀@r²SCAN quasiparticle energies with their ground state, 2 runs (12 atoms, 4 k-points): 20 s (775 bands, 100 eV screening cutoff) and 40 s (845 bands, 105 eV screening cutoff) on 4 vCPUs (Intel Xeon).", "G₀W₀@r²SCAN quasiparticle energies with their ground state (12 atoms, 4 k-points, 3,086 bands, 260 eV screening cutoff): 60 s on 60 vCPUs (Intel Xeon).", "r²SCAN+rVV10 single point with band energies, 2 runs (12 atoms, 36 k-points): 11 s (bands at 3 k-points) and 18 s (bands at 13 k-points) on 4 vCPUs (Intel Xeon).", "r²SCAN single point, 2 runs (12 atoms): 10 s (36 k-points) and 27 s (144 k-points) on 4 vCPUs (AMD EPYC).", "r²SCAN single point with band energies (12 atoms, 36 k-points, bands at 74 k-points): 19 s on 16 vCPUs (AMD EPYC).", "r²SCAN single point with band energies, 2 runs (12 atoms, 36 k-points): 18 s (bands at 15 k-points) and 21 s (bands at 30 k-points) on 4 vCPUs (AMD EPYC).", "r²SCAN+SOC single point with band energies (12 atoms, 36 k-points, with a search for the band edges over many further k-points): 44 s on 16 vCPUs (Intel Xeon).", "r²SCAN single point with band energies (12 atoms, 36 k-points, bands at 2 k-points): 12 s on 4 vCPUs (Intel Xeon).", "Together these used 2.2 vCPU-hours."]}}